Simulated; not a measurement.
{"formula": "RbAcF4", "space_group": "P4/mmm", "property": "band gap", "method": {"name": "HSE06, without phonons or spin–orbit coupling, but for the values that name the coupling", "program": "dft"}, "notes": ["The change that spin–orbit coupling makes to the gap is from HSE06 made self-consistent with it."], "caution": "The crystal's structure or ground state is in some doubt; see the notes after the results.", "structure": {"cell": {"a": 4.24, "c": 6.531}, "sites": [["Rb", "1a", 0, 0, 0], ["Ac", "1d", 0.5, 0.5, 0.5], ["F", "4i", 0, 0.5, 0.2899]], "relaxed_in": "r²SCAN", "starting_structure": "a calculated one from the Alexandria database"}, "values": {"band_gap_eV": 8.39, "gap_type": "indirect", "valence_top_at": "M", "conduction_bottom_at": "Γ", "least_direct_gap_eV": 8.58, "least_direct_gap_at": "Γ", "band_gap_with_spin_orbit_eV": 8.3, "gap_type_with_spin_orbit": "direct, or nearly so", "least_direct_gap_with_spin_orbit_eV": 8.3}, "ground_state": {"method": "r²SCAN", "program": "dft", "energy_above_hull_meV_per_atom": 21, "band_gap_eV": 7.03, "band_gap_with_spin_orbit_eV": 7.03, "magnetic_order": "none"}, "notes_on_the_results": {"notes": ["The remaining notes are on the crystal's structure and ground state.", "The crystal lies 21 meV per atom above another structure of this formula, one built by analogy with a form of RbLaF₄, in space group Pnma."], "on_the_method": {"known_error": "In our tests on 19 halides to which it gave over 6 eV, HSE06 was 2 eV narrower than the measured gap on average."}}, "run_times": {"this_property": ["HSE06 single point with band energies (6 atoms, 75 k-points, bands at 6 k-points): 8 s on 16 vCPUs (AMD EPYC).", "HSE06 single point (6 atoms, 32 k-points): 5 s on 16 vCPUs (Intel Xeon).", "HSE06+SOC single point (6 atoms, 32 k-points): 70 s on 16 vCPUs (AMD EPYC).", "Together these used 22 vCPU-minutes."]}}